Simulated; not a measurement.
{"formula": "Rb2NaTiF6", "space_group": "Immm", "property": "dielectric response", "method": {"name": "r²SCAN+U (U = 1.4 eV on Ti) finite displacements for the vibrations and the Born charges, by forces and Berry phases, and HSE06 perturbation theory for the electronic permittivity, at 0 K, in its magnetic order", "program": "dft", "known_error": "In our tests of this method on magnetic insulators in which HSE06 gave a value, most of them with a U, the electronic permittivity was typically 5% from the measured one (12 crystals, whose mean errors reached 10%), and the static one typically 7% (15, many measured at room temperature, whose mean errors reached 21%)."}, "notes": ["Perturbation theory here doesn't take r²SCAN with spin, so the electronic permittivity is HSE06's, on the same structure.", "The indices and the reflectance, at normal incidence, hold well below the gap and above the vibrations, and the polarisability is by Clausius and Mossotti's relation. A single permittivity is a mean over directions, and the single index and the reflectance follow from the mean electronic permittivity. The principal indices are listed lowest first, and the birefringence is their spread.", "Tensors have x along a and y in the plane of a and b, and a Born tensor is that of the atom at its site's listed position, with a row for each direction of the field. An element's sites are numbered in the structure's order.", "The listed frequencies are harmonic, at Γ and transverse, with each degenerate set given once. Stability away from Γ wasn't calculated.", "The remaining notes are on the crystal's structure and ground state.", "In our tests on five chlorides and bromides, the gap in r²SCAN with a U was up to 1.5 eV too narrow. We have tested no fluoride, whose gap may be several eV too narrow.", "r²SCAN+U can choose the wrong magnetic order, or give one to a crystal that really has none.", "A U can give moments to a compound with one d electron that really has none, as it does the metal SrVO₃, and VO₂, whose ions really pair.", "With a U, an order of the d orbitals can distort a crystal far more than it really does."], "caution": "The crystal's structure or ground state is in some doubt; see the notes after the results.", "structure": {"cell": {"a": 5.943, "b": 6.047, "c": 8.558}, "sites": [["Rb", "4i", 0, 0, 0.2512], ["Na", "2b", 0, 0.5, 0.5], ["Ti", "2d", 0.5, 0, 0.5], ["F", "4j", 0.5, 0, 0.2653], ["F", "8n", 0.2294, 0.2649, 0]], "relaxed_in": "r²SCAN+U (U = 1.4 eV on Ti)", "starting_structure": "a calculated one from the Materials Project"}, "values": {"static_permittivity": 6.52, "electronic_permittivity": 2.11, "ionic_permittivity": 4.42, "refractive_index": 1.45, "principal_refractive_indices": [1.449, 1.451, 1.453], "birefringence": 0.004, "reflectance_below_the_gap": 0.034, "electronic_polarisability_Å3_per_formula_unit": 9.88, "static_permittivity_tensor": [[6.66, 0, 0], [0, 6.75, 0], [0, 0, 6.16]], "electronic_permittivity_tensor": [[2.11, 0, 0], [0, 2.1, 0], [0, 0, 2.1]], "born_charges_e": [{"site": "Rb", "mean": 1.23, "tensor": [[1.24, 0, 0], [0, 1.22, 0], [0, 0, 1.22]]}, {"site": "Na", "mean": 1.17, "tensor": [[1.18, 0, 0], [0, 1.17, 0], [0, 0, 1.17]]}, {"site": "Ti", "mean": 3.15, "tensor": [[3.16, 0, 0], [0, 3.28, 0], [0, 0, 3.0]]}, {"site": "F1", "mean": -1.13, "tensor": [[-0.88, 0, 0], [0, -0.94, 0], [0, 0, -1.56]]}, {"site": "F2", "mean": -1.13, "tensor": [[-1.27, 0.36, 0], [0.35, -1.25, 0], [0, 0, -0.87]]}], "infrared_active_frequencies_cm-1": [102, 107, 108, 155, 162, 216, 216, 216, 273, 280, 282, 472, 482, 504], "permittivity_that_each_adds": [0.91, 0.78, 0.83, 0.02, 0.07, 0.39, 0.35, 0.4, 0.01, 0.02, 0.01, 0.22, 0.21, 0.21], "other_optical_frequencies_cm-1": [73, 75, 84, 88, 89, 90, 118, 171, 200, 232, 252, 401, 526], "highest_polar_longitudinal_frequency_cm-1": 583}, "ground_state": {"method": "r²SCAN+U", "program": "dft", "energy_above_hull_meV_per_atom": 0, "magnetic_order": "ferromagnetic", "kind_of_order_is_decided_in_this_method": false}, "notes_on_the_results": {"notes": ["Of the 4.42 that the ions add to the mean permittivity, 0.91 comes from the vibration at 102 cm⁻¹ (kinetic energy 51% Rb, 34% F and 10% Ti), 0.83 from that at 108 cm⁻¹ (51% Rb, 34% F and 11% Ti) and 0.78 from that at 107 cm⁻¹ (52% Rb, 33% F and 11% Ti). The polar vibrations' mean frequency, weighted by what each adds and taken over inverse squares, is 131 cm⁻¹.", "The lowest optical vibration's kinetic energy is 94% F, and the highest one's 100% F.", "The structure's symmetry forbids piezoelectricity.", "For comparison, the crystal was relaxed again and calculated wholly in PBEsol, with a U of 4 eV on Ti. Its volume there is 0.9% larger. Its gap on the k-mesh is then 3.04 eV. That gives a mean electronic permittivity of 2.23 and a static one of 8.02, with the lowest vibration at 47 cm⁻¹. That relaxation, and any run in PBEsol with phonons or Berry phases, count in this record's times, but not in its values.", "The remaining notes are on the crystal's structure and ground state.", "The crystal's relaxation began in space group Fm-3m with 10 atoms in the primitive cell, and didn't keep that symmetry.", "The magnetic order is undecided, since the lowest states are too close to rank with confidence.", "The gap depends on the order: in r²SCAN+U and on the same k-points, another state, with opposed spins and no net moment, has a gap that is 0.05 eV wider."]}, "run_times": {"this_property": ["r²SCAN+U finite-difference Γ-point phonons with their ground state (10 atoms, 5×5×5 k-mesh, spin-polarised): 93 s on 16 vCPUs (AMD EPYC).", "r²SCAN+U single point with Berry-phase polarisation, 11 runs (10 atoms, 5×5×5 k-mesh, spin-polarised): 16 to 47 s each on 4 vCPUs (AMD EPYC), summing to 4.4 min.", "r²SCAN+U single point with Berry-phase polarisation, 4 runs (10 atoms, 5×5×5 k-mesh, spin-polarised): 15 to 18 s each on 16 vCPUs (AMD EPYC), summing to 63 s.", "HSE06 single point (10 atoms, 3×3×3 k-mesh, spin-polarised): 34 s on 16 vCPUs (AMD EPYC).", "HSE06 DFPT permittivity and Born charges with their ground state (10 atoms, 3×3×3 k-mesh, further k-points of its own for the field's response, spin-polarised): 2.2 min on 16 vCPUs (AMD EPYC).", "PBEsol+U single point, 4 runs (10 atoms, spin-polarised): from 6 s (45 k-points, light settings) to 10 s (4×4×4 k-mesh) on 4 vCPUs (AMD EPYC), summing to 30 s.", "PBEsol+U search for the lowest filling of the orbitals, 2 runs (10 atoms, 16 k-points, spin-polarised, light settings): 4 to 18 s each on 4 vCPUs (AMD EPYC).", "PBEsol+U relaxation (10 atoms, 4×4×4 k-mesh, spin-polarised, 6 steps): 17 s on 4 vCPUs (AMD EPYC).", "PBEsol+U relaxation (10 atoms, 288 k-points, spin-polarised, 2 steps): 8 s on 16 vCPUs (AMD EPYC).", "PBEsol+U single point with band energies (10 atoms, 288 k-points, bands at 92 k-points, spin-polarised): 12 s on 16 vCPUs (AMD EPYC).", "PBEsol+U single point with band energies, 2 runs (10 atoms, 288 k-points, spin-polarised): 15 s (bands at 8 k-points) and 17 s (bands at 24 k-points) on 4 vCPUs (AMD EPYC).", "PBEsol+U DFPT Γ-point phonons, permittivity and Born charges with their ground state (10 atoms, 4×4×4 k-mesh, spin-polarised): 1.7 min on 16 vCPUs (AMD EPYC).", "Together these used 2.4 vCPU-hours."]}}